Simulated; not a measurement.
{"material": "amorphous SiO₂/largely crystalline HfO₂ with an oxide layer of 75% Mo and 25% Pa", "family": "dipole layers between amorphous silica and largely crystalline hafnia", "design": {"dopant": "Pa", "codopant": "Mo", "share": 75}, "added_cations_1e14_per_cm2": {"Mo": 5.44, "Pa": 1.81}, "method": "Learned potentials made this structure. NEP89 quenched the two films, and PET-MAD relaxed them, and then, with every mass set to 25 u, melted the middle of the stack at 5000 K, held it at 3200 K for 4.5 ps, cooled it to 1400 K in 9 ps and then to 100 K, and relaxed it. r²SCAN at 500 eV (PAW, Γ point, dipole correction) then relaxed it for up to 12 steps, towards 0.12 eV/Å. Atoms tagged 0 stayed where the potentials put them, and those tagged 2 moved as one body. The undoped stacks' and crystalline oxides' values were calculated beforehand in the DFT code, with the same PAW files. A threshold shift is the vacuum step of a blank, which is the same stack with a layer of HfO₂, less this stack's.", "check_against_measurements": "This method missed its check: for six elements, differences between mean shifts were 0.32 V off, where 0.25 was allowed and predicting no change gives 0.44. That supports a large change's direction, and not its size. The other quantities are unchecked. No measured shift was compared for Mo. No measured shift was compared for Pa.", "limits": "There is no silicon channel, gate metal or fixed charge, and the layer was put at the interface by hand. The potentials have no explicit long-range electrostatics. PET-MAD's energies favour large dipoles more than r²SCAN's do, so it probably exaggerates differences between layers. The slab's free faces can set its gap. The melt's height is fixed by an assumed volume for each oxide, which the added thickness mostly repeats.", "note": "This is one small glass. Its step scatters from glass to glass by 0.6 to 1.2 V, depending on the layer, so only the mean of many is a prediction. A state's shares are as the DFT code divides it among the atoms, and another division would give other shares.", "zero_of_the_shifts": "The blank only adds HfO₂ to HfO₂, which should shift nothing, yet its vacuum step lies 0.26 ± 0.05 V from that of the stack with no layer, for an unknown cause. So the zero of these shifts is unsure by about that much, and those from the blank were mostly more negative than the measured ones. This layer's mean shift is negative from the blank and positive from the stack with no layer, so the calculation doesn't show which way it moves a threshold.", "threshold_shift_of_all_cells_V": {"mean": -0.238, "standard_error": 0.08, "cells": 124, "mean_from_the_stack_with_no_layer": 0.026}, "r2SCAN": {"vacuum_step_hafnia_less_silica_eV": -1.214, "slab_gap_eV": 2.418, "highest_filled_state_shares": {"O": 0.93, "Si": 0.0, "Hf": 0.05, "Mo": 0.0, "Pa": 0.02}, "lowest_empty_state_shares": {"O": 0.36, "Si": 0.0, "Hf": 0.02, "Mo": 0.5, "Pa": 0.12}, "threshold_shift_V": -0.692, "largest_force_left_eV_per_angstrom": 0.102, "dopants": {"Mo": {"effective_coordination_number": 4.05, "oxygen_bond_angstrom": 1.808, "share_of_its_oxygens_on_Si": 0.22, "share_of_its_oxygens_on_Hf": 0.56}, "Pa": {"effective_coordination_number": 5.08, "oxygen_bond_angstrom": 2.159, "share_of_its_oxygens_on_Si": 0.25, "share_of_its_oxygens_on_Hf": 0.5}}, "Si_O_Si_bridges": 40, "oxygens_on_one_Si": 16, "O_O_bonds": 0}, "structure_from_the_learned_potentials": {"cell_angstrom": [10.5, 10.5, 31.0], "elements": "O O O O O Si O Si O O O O Si O Si O Si O Si O O O O Si O Si Si Si O Si O O O Si O Si Si O Si Si O O Si O O Si O Si O O O O O O O Si Si O O O O Si O O O O O O Si O O Si O Hf O O O O Hf Hf O O Hf O O Hf O O Hf O Hf O O O O O Hf O Hf O O O O O O O Hf O O O Hf Hf Hf O O Hf O Hf Hf O O O Hf Hf Hf O O O O O O Hf Hf Hf O O Hf O O O O O O Hf Mo O O Mo O O O O O O O O O O O O Pa O O O Mo O Mo O O Mo O O Mo O Pa", "tags": "0001011101010110011000000001011011100000001011011100110001011111101111011222212112112211212122221211222212212112211212122211112221121112111112121111111111111111111111111111111", "positions_angstrom": [[1.98, 3.914, 8.194], [7.871, 2.614, 8.312], [5.545, 5.747, 6.816], [5.369, 8.268, 10.662], [4.013, 0.08, 6.236], [2.384, 2.159, 11.596], [3.746, 5.422, 10.739], [0.862, 4.785, 11.888], [9.98, 6.447, 5.434], [9.046, 2.412, 13.296], [4.756, 4.007, 8.583], [7.387, 1.109, 16.717], [0.583, 4.335, 8.923], [7.472, 9.579, 9.942], [4.225, 8.868, 11.633], [0.914, 9.46, 9.173], [7.845, 2.907, 6.697], [1.338, 3.253, 12.106], [2.115, 10.402, 9.754], [8.814, 4.104, 6.176], [8.344, 1.584, 5.861], [6.611, 7.559, 8.493], [1.002, 4.284, 5.78], [5.262, 9.753, 6.852], [1.362, 9.98, 6.66], [8.335, 0.04, 6.384], [10.143, 5.045, 6.274], [8.198, 1.404, 12.333], [5.351, 8.254, 6.228], [2.11, 7.765, 15.36], [8.709, 10.378, 12.292], [2.798, 0.661, 8.487], [9.887, 4.899, 12.559], [5.793, 0.225, 13.739], [2.772, 1.315, 12.989], [9.176, 7.733, 6.072], [5.084, 4.227, 7.014], [10.095, 8.07, 7.369], [2.203, 3.553, 6.606], [0.196, 9.522, 7.725], [6.27, 3.27, 6.446], [4.989, 9.603, 8.439], [4.312, 1.885, 16.146], [9.394, 0.018, 7.639], [8.312, 1.937, 10.812], [4.522, 4.073, 10.202], [2.123, 1.965, 6.301], [3.497, 5.968, 12.271], [6.68, 1.305, 12.937], [5.967, 4.188, 10.889], [6.756, 10.362, 6.723], [8.835, 9.25, 5.455], [3.675, 7.571, 12.386], [4.818, 9.957, 12.682], [10.26, 2.956, 9.096], [2.582, 0.539, 6.888], [6.294, 7.138, 6.946], [3.102, 9.545, 10.696], [7.734, 7.048, 6.265], [4.491, 5.256, 13.322], [8.489, 4.451, 10.151], [9.018, 3.99, 13.678], [7.544, 4.585, 13.33], [1.931, 5.722, 12.621], [1.576, 1.093, 10.706], [10.331, 5.324, 7.877], [3.661, 2.789, 10.816], [0.826, 5.107, 10.312], [8.712, 2.948, 9.63], [4.16, 3.427, 15.72], [3.7, 4.014, 6.198], [6.146, 8.844, 9.362], [7.09, 0.832, 19.311], [1.766, 7.5, 24.038], [5.264, 0.817, 25.566], [0.016, 1.13, 23.74], [5.263, 3.624, 25.504], [1.907, 2.551, 21.977], [8.767, 2.25, 24.033], [1.17, 9.202, 18.378], [5.342, 2.398, 21.873], [1.764, 0.817, 25.561], [10.339, 4.025, 21.375], [2.565, 9.082, 14.317], [5.267, 8.877, 25.512], [5.267, 7.501, 24.042], [5.319, 7.709, 21.946], [8.596, 10.174, 21.347], [3.517, 10.166, 25.137], [5.153, 5.895, 17.394], [0.018, 10.168, 25.136], [7.614, 8.344, 19.335], [3.515, 1.131, 23.746], [8.766, 6.064, 25.563], [5.261, 6.063, 25.566], [7.02, 8.909, 23.561], [7.757, 9.915, 17.89], [0.016, 6.383, 23.744], [9.165, 1.177, 20.084], [6.718, 3.824, 16.635], [1.764, 6.064, 25.559], [3.515, 6.384, 23.743], [1.762, 3.624, 25.498], [7.015, 6.385, 23.751], [0.508, 0.184, 20.782], [3.509, 3.654, 23.549], [0.013, 4.913, 25.128], [7.108, 5.858, 19.544], [0.015, 8.904, 23.558], [8.796, 7.675, 21.926], [4.688, 5.327, 15.33], [3.512, 4.914, 25.13], [5.264, 2.249, 24.037], [9.561, 10.407, 18.506], [4.98, 0.959, 14.934], [7.017, 10.167, 25.142], [8.711, 2.554, 21.662], [1.764, 2.249, 24.03], [7.087, 8.75, 21.394], [1.769, 8.875, 25.507], [8.764, 3.625, 25.502], [0.011, 3.655, 23.545], [5.193, 1.335, 20.184], [9.786, 6.188, 15.876], [10.424, 8.899, 21.506], [5.624, 10.054, 20.986], [7.014, 3.658, 23.551], [7.016, 1.135, 23.752], [8.767, 8.876, 25.515], [1.806, 8.099, 21.945], [0.754, 7.082, 14.89], [7.014, 4.914, 25.135], [1.865, 1.461, 20.013], [3.662, 8.839, 21.19], [6.166, 3.175, 19.537], [8.77, 0.818, 25.563], [9.185, 6.701, 18.962], [3.422, 2.993, 19.981], [1.888, 5.04, 21.361], [2.62, 8.654, 19.522], [10.181, 8.331, 11.63], [3.524, 8.907, 23.556], [6.685, 9.542, 14.45], [8.767, 7.503, 24.043], [8.554, 8.687, 11.379], [7.468, 7.793, 12.49], [1.934, 8.671, 16.668], [7.018, 2.55, 17.744], [9.924, 5.192, 19.901], [8.041, 6.572, 17.133], [0.112, 6.624, 17.583], [3.263, 6.646, 15.44], [1.757, 0.58, 18.315], [8.612, 7.21, 14.561], [0.196, 2.623, 19.975], [6.275, 8.485, 17.114], [2.752, 1.23, 15.954], [9.601, 4.341, 15.129], [8.64, 9.035, 16.31], [8.574, 5.031, 21.99], [6.958, 4.21, 21.266], [6.121, 6.78, 15.089], [10.39, 8.141, 19.668], [3.414, 0.392, 20.754], [7.32, 8.091, 15.388], [4.95, 1.69, 17.638], [3.252, 3.961, 21.523], [4.716, 4.961, 21.504], [8.563, 2.808, 18.555], [6.12, 6.97, 18.378], [0.545, 0.458, 14.507], [4.975, 7.676, 19.44], [2.205, 0.361, 14.456], [8.365, 7.083, 10.308], [7.405, 5.673, 11.476]]}, "structure_after_r2SCAN": {"cell_angstrom": [10.5, 10.5, 31.0], "elements": "O O O O O Si O Si O O O O Si O Si O Si O Si O O O O Si O Si Si Si O Si O O O Si O Si Si O Si Si O O Si O O Si O Si O O O O O O O Si Si O O O O Si O O O O O O Si O O Si O Hf O O O O Hf Hf O O Hf O O Hf O O Hf O Hf O O O O O Hf O Hf O O O O O O O Hf O O O Hf Hf Hf O O Hf O Hf Hf O O O Hf Hf Hf O O O O O O Hf Hf Hf O O Hf O O O O O O Hf Mo O O Mo O O O O O O O O O O O O Pa O O O Mo O Mo O O Mo O O Mo O Pa", "tags": "0001011101010110011000000001011011100000001011011100110001011111101111011222212112112211212122221211222212212112211212122211112221121112111112121111111111111111111111111111111", "positions_angstrom": [[1.98, 3.914, 8.194], [7.871, 2.614, 8.312], [5.545, 5.747, 6.816], [5.367, 8.307, 10.679], [4.013, 0.08, 6.236], [2.358, 2.186, 11.568], [3.709, 5.466, 10.726], [0.845, 4.802, 11.876], [9.98, 6.447, 5.434], [9.071, 2.393, 13.233], [4.756, 4.007, 8.583], [7.463, 1.355, 16.612], [0.583, 4.335, 8.923], [7.501, 9.551, 9.909], [4.217, 8.927, 11.639], [0.914, 9.46, 9.173], [7.845, 2.907, 6.697], [1.316, 3.271, 12.104], [2.098, 10.429, 9.753], [8.814, 4.104, 6.176], [8.344, 1.584, 5.861], [6.611, 7.559, 8.493], [1.002, 4.284, 5.78], [5.262, 9.753, 6.852], [1.362, 9.98, 6.66], [8.335, 0.04, 6.384], [10.143, 5.045, 6.274], [8.234, 1.365, 12.288], [5.351, 8.254, 6.228], [2.065, 7.909, 15.419], [8.757, 10.339, 12.276], [2.798, 0.661, 8.487], [9.863, 4.907, 12.531], [5.833, 0.27, 13.724], [2.803, 1.358, 12.944], [9.176, 7.733, 6.072], [5.084, 4.227, 7.014], [10.095, 8.07, 7.369], [2.203, 3.553, 6.606], [0.196, 9.522, 7.725], [6.27, 3.27, 6.446], [4.989, 9.603, 8.439], [4.4, 2.049, 16.076], [9.394, 0.018, 7.639], [8.357, 1.843, 10.754], [4.482, 4.112, 10.193], [2.123, 1.965, 6.301], [3.451, 6.041, 12.25], [6.707, 1.3, 12.844], [5.92, 4.26, 10.893], [6.756, 10.362, 6.723], [8.835, 9.25, 5.455], [3.575, 7.648, 12.339], [4.816, 9.978, 12.722], [10.26, 2.956, 9.096], [2.582, 0.539, 6.888], [6.294, 7.138, 6.946], [3.126, 9.639, 10.696], [7.734, 7.048, 6.265], [4.462, 5.414, 13.334], [8.467, 4.388, 10.213], [9.014, 3.963, 13.634], [7.542, 4.572, 13.31], [1.9, 5.743, 12.614], [1.53, 1.126, 10.684], [10.331, 5.324, 7.877], [3.622, 2.827, 10.783], [0.82, 5.118, 10.301], [8.721, 2.917, 9.625], [4.24, 3.588, 15.65], [3.7, 4.014, 6.198], [6.142, 8.843, 9.363], [7.199, 1.129, 19.199], [1.833, 7.877, 23.92], [5.33, 1.194, 25.448], [0.082, 1.508, 23.621], [5.329, 4.001, 25.386], [1.916, 2.95, 21.857], [8.833, 2.627, 23.915], [1.208, 9.705, 18.355], [5.422, 2.761, 21.739], [1.83, 1.194, 25.443], [10.47, 4.303, 21.306], [2.56, 9.187, 14.366], [5.334, 9.254, 25.394], [5.333, 7.878, 23.924], [5.4, 8.085, 21.846], [8.708, 10.489, 21.227], [3.583, 10.543, 25.019], [5.227, 6.07, 17.393], [0.084, 10.545, 25.017], [7.686, 8.626, 19.236], [3.582, 1.509, 23.628], [8.833, 6.442, 25.445], [5.328, 6.441, 25.448], [7.086, 9.286, 23.443], [7.816, 10.172, 17.771], [0.082, 6.761, 23.626], [9.238, 1.483, 19.95], [6.779, 4.054, 16.515], [1.831, 6.441, 25.441], [3.582, 6.761, 23.625], [1.829, 4.002, 25.38], [7.082, 6.762, 23.632], [0.62, 0.42, 20.516], [3.576, 4.031, 23.43], [0.08, 5.29, 25.01], [7.236, 6.143, 19.455], [0.082, 9.282, 23.44], [8.864, 8.007, 21.807], [4.699, 5.53, 15.338], [3.578, 5.291, 25.012], [5.331, 2.627, 23.919], [9.623, 10.732, 18.352], [5.085, 1.09, 14.903], [7.084, 10.544, 25.024], [8.777, 2.884, 21.531], [1.831, 2.626, 23.912], [7.16, 9.086, 21.267], [1.835, 9.252, 25.389], [8.831, 4.003, 25.384], [0.077, 4.032, 23.427], [5.256, 1.676, 20.039], [9.822, 6.17, 15.788], [10.501, 9.174, 21.356], [5.68, 10.362, 20.78], [7.08, 4.035, 23.433], [7.082, 1.512, 23.634], [8.834, 9.254, 25.397], [1.872, 8.43, 21.821], [0.789, 7.127, 14.873], [7.08, 5.292, 25.016], [1.959, 1.847, 19.941], [3.739, 9.21, 21.075], [6.276, 3.464, 19.395], [8.837, 1.195, 25.445], [9.286, 6.924, 18.844], [3.524, 3.35, 19.88], [2.039, 5.407, 21.252], [2.722, 9.098, 19.403], [10.208, 8.296, 11.537], [3.591, 9.285, 23.438], [6.746, 9.606, 14.418], [8.833, 7.88, 23.925], [8.581, 8.678, 11.336], [7.501, 7.77, 12.446], [1.708, 8.872, 16.659], [7.115, 2.807, 17.644], [10.03, 5.53, 19.92], [8.087, 6.806, 16.979], [0.121, 6.401, 17.505], [3.281, 6.859, 15.567], [1.906, 1.041, 18.205], [8.711, 7.318, 14.476], [0.254, 2.923, 19.872], [6.304, 8.702, 17.067], [2.854, 1.381, 15.881], [9.607, 4.313, 15.077], [8.702, 9.223, 16.246], [8.649, 5.341, 21.913], [7.076, 4.529, 21.148], [6.166, 6.915, 15.039], [10.473, 8.41, 19.478], [3.487, 0.777, 20.719], [7.45, 8.162, 15.354], [5.034, 1.889, 17.578], [3.395, 4.338, 21.419], [4.857, 5.33, 21.362], [8.677, 3.104, 18.4], [6.156, 7.238, 18.305], [0.568, 0.634, 14.533], [5.005, 7.895, 19.382], [2.217, 0.472, 14.449], [8.349, 7.028, 10.297], [7.409, 5.666, 11.472]]}, "run_times": ["melt and quench of 2 cells with the learned potential PET-MAD, 64 runs (175 atoms): 2,319 to 5,600 s each on 4 vCPUs (AMD EPYC, Intel Xeon).", "r²SCAN relaxation, 127 runs (175 atoms): 278 to 2,631 s each on 16 vCPUs (AMD EPYC, Intel Xeon).", "HSE06 single point, 4 runs (175 atoms): 526 to 1,227 s each on 16 vCPUs (AMD EPYC, Intel Xeon)."]}